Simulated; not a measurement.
{"formula": "SrIr3B2", "space_group": "P6/mmm", "property": "relaxed structure and formation energy", "method": {"name": "r²SCAN", "program": "our DFT code", "known_error": "On alloys and other crystals with few anions or none in our tests, it missed measured formation enthalpies by 0.05 eV per atom and volumes by 1.5% on average. Its competing phases and elements may have used any of our builds. Put on one zero, their energies agreed within 0.13 meV per atom in nine of ten, but about one magnetic run in fifty ended in another state."}, "notes": ["A learned potential took the relaxation's first steps, and DFT finished it. No distortion of lower symmetry was looked for, except any that an order of spins or orbitals brings, so the crystal may be unstable against one.", "The values with spin–orbit coupling rest on a further run, with no atom moved. All the others leave it out. In our tests on six compounds, our DFT code and VASP differed by 0.01 eV per atom on average in the coupling's effect on the formation energy.", "The hull is built from a list of measured and predicted phases of these elements, in the same method. Most of those were relaxed by a learned potential and then loosely by DFT, which in a few left the potential's cell as it was.", "In our tests the cohesive energies of 22 transition metals missed by 0.4 eV per atom on average, and a compound carries its elements' errors in proportion.", "The states at the Fermi level are averaged over about 0.1 eV.", "The formation energy is relative to fcc Sr (ferromagnetic in r²SCAN, unlike the real metal; the moments lower that metal by about 8 meV per Sr atom), fcc Ir and α-rhombohedral B.", "Our list of phases has no other structure of this formula, so none was compared."], "structure": {"cell": {"a": 5.686, "c": 2.934}, "sites": [["Sr", "1a", 0, 0, 0], ["Ir", "3g", 0.5, 0, 0.5], ["B", "2c", "1/3", "2/3", 0]], "relaxed_in": "r²SCAN", "before_relaxation": {"source": "a calculated one, made by putting other elements into a structure from the Materials Project or the Crystallography Open Database and relaxing it with the learned potential PET-OMat", "space_group": "P6/mmm", "cell": {"a": 5.713, "c": 2.954}, "sites": [["Sr", "1a", 0, 0, 0], ["Ir", "3g", 0.5, 0, 0.5], ["B", "2c", "1/3", "2/3", 0]]}}, "values": {"formation_energy_eV_per_atom": -0.573, "energy_above_hull_meV_per_atom": 34, "cohesive_energy_eV_per_atom": 6.5, "band_gap_eV": 0.0, "states_at_fermi_level_per_eV_per_atom": 0.16, "unenhanced_sommerfeld_coefficient_mJ_per_K2_per_mol_of_atoms": 0.38, "density_g_per_cm3": 13.86, "volume_Å3_per_atom": 13.69, "magnetic_order": "none", "formation_energy_with_spin_orbit_eV_per_atom": -0.551, "band_gap_with_spin_orbit_eV": 0.0, "states_at_fermi_level_with_spin_orbit_per_eV_per_atom": 0.16, "dimensions_of_bonding": 3, "is_polar": false, "nearest_neighbours_Å": {"Ir–B": 2.2, "Sr–Sr": 2.93}, "neighbours": {"Sr": "2 Sr at 2.93 Å, 12 Ir at 3.20 Å and 6 B at 3.28 Å", "Ir": "4 B at 2.20 Å, 6 Ir (4 at 2.84 and 2 at 2.93 Å) and 4 Sr at 3.20 Å", "B": "6 Ir at 2.20 Å and 3 Sr at 3.28 Å"}, "lowest_mixture_of_other_formulas": [{"formula": "SrIr2B2", "space_group": "Fddd", "share_of_atoms": 0.833, "formation_energy_eV_per_atom": -0.728, "structure_is_from": "the Materials Project"}, {"formula": "Ir", "share_of_atoms": 0.167}], "energy_above_that_mixture_meV_per_atom": 34}, "notes_on_the_results": {"notes": ["The relaxed crystal is itself among the listed phases, one from OQMD.", "No lower state came from starting with parallel spins."]}, "run_times": {"relaxation_and_ground_state": ["The learned potential PET-MAD, first guess at the structure, which DFT may not use (6 atoms): 10 s on 4 vCPUs (Intel Xeon).", "Our DFT code, r²SCAN single point, 5 runs (6 atoms): from 6 s (432 k-points, light settings) to 10 s (1,377 k-points) on 4 vCPUs, summing to 39 s.", "Our DFT code, r²SCAN relaxation (6 atoms, 637 k-points, 5 steps): 12 s on 4 vCPUs (AMD EPYC).", "Our DFT code, r²SCAN single point with band energies (6 atoms, 637 k-points, bands at 228 k-points): 10 s on 4 vCPUs (AMD EPYC).", "Our DFT code, r²SCAN single point with density of states (6 atoms, 250 k-points, 2,000-point k-mesh for the density of states): 7 s on 4 vCPUs (Intel Xeon).", "Our DFT code, r²SCAN+SOC single point with density of states (6 atoms, 250 k-points, 2,000-point k-mesh for the density of states): 10 s on 16 vCPUs (AMD EPYC).", "Together these used 7.9 vCPU-minutes."]}}